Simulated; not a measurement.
{"formula": "C7H6K3N3O4PbS3", "space_group": "P2_1/m", "property": "band gap under pressure", "method": {"name": "r²SCAN+rVV10, from cells of slightly less and more volume with the shape and atoms relaxed, at 0 K", "program": "dft", "known_error": "In our tests of r²SCAN on nine mostly stiff crystals without moments, the gap's dE/d ln V was on average 1.0 eV from the measured one and its dE/dP 7 meV per GPa, though a soft crystal's error per GPa can be many times that."}, "notes": ["The slopes leave out spin–orbit coupling, which can change them.", "The remaining notes are on the crystal's structure and ground state.", "The gap in r²SCAN+rVV10 is typically 20 to 30% too narrow, by our tests.", "With spin–orbit coupling a gap in r²SCAN+rVV10 is usually too narrow, so it needn't be nearer the real one than the gap without."], "caution": "Some of these results are doubtful; see the notes after them.", "structure": {"cell": {"a": 6.183, "b": 18.897, "c": 7.53, "beta": 106.69}, "sites": [["K", "2e", 0.2671, 0.25, 0.0715], ["K", "4f", 0.3692, 0.0925, 0.3952], ["Pb", "2e", 0.9353, 0.25, 0.4477], ["C", "2e", 0.4892, 0.25, 0.6196], ["C", "4f", 0.0533, 0.5784, 0.3389], ["C", "4f", 0.2074, 0.6362, 0.8236], ["C", "4f", 0.2419, 0.5691, 0.9342], ["O", "4f", 0.0117, 0.6648, 0.7777], ["O", "4f", 0.3672, 0.6622, 0.7724], ["N", "2e", 0.3583, 0.25, 0.4692], ["N", "4f", 0.2157, 0.5438, 0.3988], ["H", "4f", 0.1011, 0.5588, 0.99], ["H", "4f", 0.2571, 0.5254, 0.8431], ["H", "4f", 0.3989, 0.5721, 0.0465], ["S", "2e", 0.6656, 0.25, 0.824], ["S", "4f", 0.1757, 0.1256, 0.744]], "relaxed_in": "r²SCAN+rVV10", "starting_structure": "a measured one from the Crystallography Open Database"}, "values": {"gap_slope_with_pressure_meV_per_GPa": null, "gap_slope_with_log_volume_eV": null, "least_direct_gap_slope_with_log_volume_eV": null, "hydrostatic_bulk_modulus_GPa": null}, "ground_state": {"method": "r²SCAN+rVV10", "program": "dft", "energy_above_hull_meV_per_atom": 142, "band_gap_eV": 4.03, "band_gap_with_spin_orbit_eV": 3.59, "magnetic_order": "none"}, "notes_on_the_results": {"notes": ["Under pressure the structure rearranges, with atoms moving by up to 0.17 Å, so the numbers that follow may be far off, and don't count as results. With 2% less and more volume (steps of 0.02 in ln V), and the shape and atoms relaxed, the pressure changes by +0.23 and −0.24 GPa, which is a bulk modulus of 11.7 GPa. Each 1% of volume changes a by 0.06%, b by 0.62% and c by 0.31%, and the angles too. The r²SCAN+rVV10 gap changes by +10 meV when squeezed and by −5 meV when stretched, so dE/d ln V is −0.39 eV and dE/dP is 32.9 meV per GPa. The least direct gap changes by +22 meV when squeezed and by −12 meV when stretched. Those make no single slope. The squeezed side alone gives a dE/d ln V of −1.10 eV and the stretched side −0.59, and neither counts as a result.", "Its elastic constants didn't settle whether the structure is mechanically stable, and these results are for it with its symmetry kept.", "The remaining notes are on the crystal's structure and ground state.", "The ground state's band edges weren't searched for again with spin–orbit coupling, so its gap with that may be too wide."]}, "run_times": {"this_property": ["r²SCAN+rVV10 relaxation in a fixed cell, 9 runs (54 atoms, 60 k-points): from 72 s (7 steps) to 3.9 min (10 steps) on 16 vCPUs, summing to 23 min.", "r²SCAN+rVV10 single point with band energies, 3 runs (54 atoms): from 39 s to 75 s (both of those: 12 k-points, bands at 48 k-points) on 16 vCPUs (Intel Xeon), summing to 3.0 min.", "Together these used 7.0 vCPU-hours."]}}